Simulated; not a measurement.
{"formula": "Zn2(O2)F4", "space_group": "C2/m", "property": "effective masses", "method": {"name": "r²SCAN+rVV10 without spin–orbit coupling or phonons, as the bare bands' conductivity masses, averaged over each edge's carriers at 300 K", "program": "The DFT code and BoltzTraP2 26.3.1"}, "notes": ["The layers lie in the ab plane.", "A carrier's mass is the harmonic mean over directions.", "The distance to the next band is the least at one k-point, among the states within 0.1 eV of the edge.", "The masses are averaged over magnetic domains.", "The moments are held in their order, which a real crystal may have lost at 300 K. Another order, even of nearly the same energy, can halve or double a heavy mass.", "Values are capped at 50 mₑ. A heavier mass is only rough, and the interpolation's noise can make it far too light.", "The remaining notes are on the crystal's structure and ground state.", "Where the moments lie on non-metals, the gap in r²SCAN+rVV10 can be far narrower than a hybrid functional's.", "r²SCAN+rVV10 can choose the wrong magnetic order, or give one to a crystal that really has none."], "caution": "Some of these results are doubtful; see the notes after them.", "values": {"electron_mass_mₑ": 5.9, "electron_masses_by_direction_mₑ": {"along a": 2.9, "along b": 6.4, "normal to the ab plane": "over 50"}, "electron_mass_within_layers_mₑ": 3.9, "electron_density_of_states_mass_mₑ": 6.7, "effective_density_of_conduction_states_at_300_K_per_cm3": 4.3e+20, "distance_to_the_next_conduction_band_of_its_spin_eV": 0.33, "hole_mass_mₑ": 9.3, "hole_masses_by_direction_mₑ": {"along a": 4.2, "along b": 12, "normal to the ab plane": "over 50"}, "hole_mass_within_layers_mₑ": 6.2, "hole_density_of_states_mass_mₑ": 12, "effective_density_of_valence_states_at_300_K_per_cm3": 1.1e+21, "distance_to_the_next_valence_band_of_its_spin_eV": 0.18}, "structure": {"cell": {"a": 5.392, "b": 3.104, "c": 12.287, "beta": 98.81}, "sites": [["Zn", "4i", 0.0614, 0, 0.1739], ["O", "4i", 0.4995, 0, 0.5489], ["F", "4i", 0.2442, 0, 0.7465], ["F", "4i", 0.3669, 0, 0.0943]], "relaxed_in": "r²SCAN+rVV10", "starting_structure": "a calculated one from the Alexandria database"}, "ground_state": {"method": "r²SCAN+rVV10", "program": "dft", "energy_above_hull_meV_per_atom": 76, "magnetic_order": "antiferromagnetic"}, "notes_on_the_results": {"notes": ["Electrons: 2.85 mₑ along a, 6.37 along b and over 100000 normal to the ab plane, with a harmonic mean of 5.91. Within the layers the mass runs from 2.85 mₑ along a to 6.37 along b, with a harmonic mean of 3.94. Their density-of-states mass, with all bands and valleys, is 6.67 mₑ. At the edge's own wavevector, the next band of its spin lies 0.43 eV higher. Among the states within 0.1 eV of the edge, that vertical distance falls to about 0.33 eV.", "Holes: 4.15 mₑ along a, 12.3 along b and over 100000 normal to the ab plane, with a harmonic mean of 9.31. Within the layers the mass runs from 4.15 mₑ along a to 12.3 along b, with a harmonic mean of 6.21. Their density-of-states mass, with all bands and valleys, is 12.4 mₑ. At the edge's own wavevector, the next band of its spin lies 0.29 eV lower. Among the states within 0.1 eV of the edge, that vertical distance falls to about 0.18 eV.", "The gap of these bands, 2.67 eV, is well under HSE06's, 4.56, so their edges may be other states than the real ones, or have other shapes.", "The magnetic cell is twice as large as the crystal's primitive cell. That folds the bands, so the next band can be the same one, brought from another wavevector.", "The remaining notes are on the crystal's structure and ground state.", "In its magnetic order, a distortion strains the crystal by up to 0.7% and shifts atoms by up to 0.05 Å, which is averaged out in the structure that is given."], "on_the_method": {"known_error": "We have no test on magnets or on bands as narrow as its electrons' and holes', whose masses depend strongly on the functional, and whose real carriers often hop as small polarons."}}, "run_times": {"this_property": ["r²SCAN+rVV10 single point with band energies, 5 runs (16 atoms, 240 k-points, spin-polarised): from 14 s (bands at 2 k-points) to 58 s (bands at 320 k-points) on 16 vCPUs, summing to 2.8 min.", "BoltzTraP2, band interpolation and Boltzmann transport (16 atoms, 8 bands, 391 irreducible k-points): 5 s on 4 vCPUs (AMD EPYC).", "Together these used 46 vCPU-minutes."]}}